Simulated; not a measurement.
{"formula": "Sc2CSe", "space_group": "R-3m", "property": "relaxed structure and formation energy", "method": {"name": "r²SCAN", "program": "dft", "known_error": "On compounds other than oxides and halides in our tests, it missed measured formation enthalpies by 0.06 eV per atom and volumes by 1.6% on average. Its competing phases and elements may have used any of our builds. Put on one zero, their energies agreed within 0.13 meV per atom in nine of ten, but about one magnetic run in fifty ended in another state."}, "notes": ["A learned potential took the relaxation's first steps, and DFT finished it. No distortion of lower symmetry was looked for, except any that an order of spins or orbitals brings, so the crystal may be unstable against one.", "The hull is built from a list of measured and predicted phases of these elements, in the same method. Most of those were relaxed by a learned potential and then loosely by DFT, which in a few left the potential's cell as it was.", "In our tests the cohesive energies of 22 transition metals missed by 0.4 eV per atom on average, and a compound carries its elements' errors in proportion.", "The states at the Fermi level are averaged over about 0.1 eV.", "The formation energy is relative to hcp Sc (ferromagnetic in r²SCAN, unlike the real metal; the moments lower that metal by about 40 meV per Sc atom), graphite and trigonal Se."], "values": {"formation_energy_eV_per_atom": -1.38, "energy_above_hull_meV_per_atom": 7, "cohesive_energy_eV_per_atom": 5.93, "band_gap_eV": 0.0, "states_at_fermi_level_per_eV_per_atom": 0.05, "unenhanced_sommerfeld_coefficient_mJ_per_K2_per_mol_of_atoms": 0.12, "density_g_per_cm3": 4.6, "volume_Å3_per_atom": 16.33, "magnetic_order": "none", "dimensions_of_bonding": 3, "is_polar": false, "nearest_neighbours_Å": {"Sc–C": 2.36, "Sc–Se": 2.75}, "neighbours": {"Sc": "3 C at 2.36 Å, 3 Se at 2.75 Å and 9 Sc (3 at 3.16 and 6 at 3.51 Å) [ScC₃Se₃ octahedron, angles 79 to 96°]", "C": "6 Sc at 2.36 Å", "Se": "6 Sc at 2.75 Å"}, "lowest_mixture_of_other_formulas": [{"formula": "Sc3CSe2", "space_group": "C2/m", "share_of_atoms": 0.625, "formation_energy_eV_per_atom": -1.548, "structure_is_by_analogy": true}, {"formula": "Sc6C3Se2", "space_group": "C2/m", "share_of_atoms": 0.229, "formation_energy_eV_per_atom": -1.18, "structure_is_from": "Alexandria"}, {"formula": "Sc3C4", "space_group": "P4/mnc", "share_of_atoms": 0.146, "formation_energy_eV_per_atom": -0.554, "structure_is_from": "the Materials Project"}], "energy_above_that_mixture_meV_per_atom": -61}, "structure": {"cell": {"a": 3.509, "c": 18.384}, "sites": [["Sc", "6c", 0, 0, 0.2675], ["C", "3a", 0, 0, 0], ["Se", "3b", 0, 0, 0.5]], "relaxed_in": "r²SCAN", "before_relaxation": {"source": "a calculated one from the Alexandria database", "space_group": "R-3m", "cell": {"a": 3.512, "c": 18.48}, "sites": [["Sc", "6c", 0, 0, 0.2677], ["C", "3a", 0, 0, 0], ["Se", "3b", 0, 0, 0.5]]}}, "notes_on_the_results": {"notes": ["Through its 3 C and 3 Se, Sc shares edges with 12 Sc, and corners with 6 Sc (Sc–C/Se–Sc 180°).", "The crystal lies 7 meV per atom above another structure of this formula, one from OQMD in space group P6_3/mmc. That structure has a formation energy of −1.387 eV per atom and 16.4 Å³ per atom, and is listed with 8 atoms in its primitive cell. On its own mesh of k-points, that structure's gap is zero in r²SCAN.", "No lower state came from starting with parallel spins.", "It has no gap, as the valence and conduction bands overlap, by at least 0.35 eV."]}, "run_times": {"relaxation_and_ground_state": ["The learned potential PET-MAD, first guess at the structure, which DFT may not use (4 atoms): 10 s on 4 vCPUs (AMD EPYC).", "r²SCAN single point, 4 runs (4 atoms): from 5 s (500 k-points, light settings) to 7 s (500 k-points, spin-polarised, light settings) on 4 vCPUs (AMD EPYC), summing to 24 s.", "r²SCAN relaxation (4 atoms, 578 k-points, 5 steps): 9 s on 4 vCPUs (AMD EPYC).", "r²SCAN relaxation (4 atoms, 4,000 k-points, 5 steps): 12 s on 16 vCPUs (AMD EPYC).", "r²SCAN single point with band energies, 2 runs (4 atoms, 864 k-points): 10 s (bands at 8 k-points) and 11 s (bands at 396 k-points) on 4 vCPUs (AMD EPYC).", "r²SCAN single point with band energies (4 atoms, 864 k-points, bands at 1,258 k-points): 4 s on 16 vCPUs (AMD EPYC).", "Together these used 8.5 vCPU-minutes."]}}